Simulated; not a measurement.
{"material": "monolayer MoS₂ on Hf(0001)", "family": "contacts to monolayer semiconductors", "design": {"channel": "MoS2", "contact": "Hf", "face": null}, "system": "monolayer MoS₂ on Hf(0001)", "channel": "MoS₂", "contact": "Hf", "contact_structure": "hcp", "contact_face": "(0001)", "method": "One unstrained sheet on a slab of the contact, relaxed in r²SCAN+rVV10 by our DFT code, with 0.1 eV of Gaussian smearing, from a structure that the learned potential PET-MAD had chosen and relaxed. The free sheet's HSE06 band edges, with spin–orbit shifts from r²SCAN in VASP, are placed by the electrostatic potential at the sheet's innermost atoms. The values are the cells' weighted mean.", "check_against_measurements": {"summary": "Against published spectra of 18 monolayers on clean conductors (such as those of Bruix et al.), hole barriers were 0.20 eV off (root mean square, and 0.64 at worst), and the change from one channel to another 0.13 eV off, while three monolayer transistors' electron barriers (Xing et al. and Liu et al.) were 0.16 to 0.63 eV under the calculated ones. The change from one contact to another is much less sure: in those spectra it was 0.23 eV off, no better than predicting no change (0.20), and in devices, mostly of thicker flakes that were calculated as one sheet, it was 0.34 eV off against 0.42, a gain that rests on one laboratory's series, with only 5 of 14 large calculated changes measured at half their size or more. One more measured contact gave no result, as its relaxation didn't settle. A later comparison, with one spectrum each of MoSSe, WSSe, PtTe₂, phosphorene, arsenene and PbI₂ (such as that of Sakano et al.), was worse: their hole barriers were 0.38 eV off (0.73 for phosphorene), and a change of channel 0.41 eV, against 0.73 for predicting none. Beyond those, only the dichalcogenides of Mo and W, PtSe₂, InSe and GaSe were compared. The other properties, the metallic compounds and most of the other contacts weren't.", "properties": {"electron barrier": {"bar": "missed, with an error of 0.23 eV in a change of contact in spectra, against 0.20 for predicting no change, though it met the bar in devices and, over all the spectra, for a change of channel", "least_change_taken_as_resolved": "0.45 eV"}, "hole barrier": {"bar": "missed, with an error of 0.23 eV in a change of contact in spectra, against 0.20 for predicting no change, though it met the bar in devices and, over all the spectra, for a change of channel", "least_change_taken_as_resolved": "0.45 eV"}}, "failed": {"a barrier's change between two contacts, against spectra": "an error in a change of 0.23 eV, against a bar of 0.40 and 0.20 for predicting no change, though it beat that against devices"}}, "limits": "This is an ideal, clean and static contact to an undoped sheet, unlike a metal that is evaporated straight onto one. The free sheet's edges are moved rigidly, which leaves out the contact's screening of the gap and the mixing of their states. Barriers read from transistors can be far lower. Only pure Fe, Co and Ni have spin, and no charge density wave is looked for, though a contact's free top layer can relax into one. The sheet can shift one thin slab's work function by up to about 0.3 eV.", "caution": "Some of these results are doubtful; see the notes after them.", "definitions": "The electron barrier is the sheet's conduction edge less the Fermi level, and the hole barrier the Fermi level less its valence edge. The spacing is between the two facing planes of atoms. The work of separation parts the two without letting either relax.", "free_sheet": {"structure": "2H", "lattice_A": [3.172, 3.172], "ionisation_energy_eV": 6.305, "electron_affinity_eV": 4.228}, "values": {"electron_barrier_eV": 0.876, "hole_barrier_eV": 1.202, "work_function_of_slab_underside_eV": 4.566, "vacuum_level_change_on_adding_sheet_eV": 0.37, "rigid_work_of_separation_J_per_m2": 3.308, "spacing_between_outer_planes_A": 1.769}, "cells": [{"contact_thickness": "4 planes", "contact_strains": [-0.0041, -0.0041], "area_A2": 8.72, "weight": 0.5, "values": {"electron_barrier_eV": 0.878, "hole_barrier_eV": 1.2, "work_function_of_slab_underside_eV": 4.563, "vacuum_level_change_on_adding_sheet_eV": 0.38, "rigid_work_of_separation_J_per_m2": 3.305, "spacing_between_outer_planes_A": 1.775}, "largest_force_eV_per_A": 0.01, "structure_from_learned_potential": {"cell_A": [[3.172, 0.0, 0.0], [-1.586, 2.747, 0.0], [0.0, 0.0, 26.525]], "symbols": ["Mo", "S", "S", "Hf", "Hf", "Hf", "Hf"], "positions_A": [[0.018, -0.02, 17.992], [0.02, 1.811, 19.525], [0.02, 1.817, 16.287], [0.02, -0.012, 14.545], [0.0, 1.832, 12.025], [0.0, 0.0, 9.43], [0.0, 1.832, 7.0]]}, "structure_after_dft": {"cell_A": [[3.172, 0.0, 0.0], [-1.586, 2.747, 0.0], [0.0, 0.0, 26.525]], "symbols": ["Mo", "S", "S", "Hf", "Hf", "Hf", "Hf"], "positions_A": [[0.0, -0.0, 18.011], [0.0, 1.831, 19.538], [0.001, 1.832, 16.291], [0.001, 0.0, 14.516], [0.0, 1.832, 12.021], [0.0, 0.0, 9.396], [0.0, 1.832, 7.034]]}}, {"contact_thickness": "5 planes", "contact_strains": [-0.0041, -0.0041], "area_A2": 8.72, "weight": 0.5, "values": {"electron_barrier_eV": 0.874, "hole_barrier_eV": 1.204, "work_function_of_slab_underside_eV": 4.57, "vacuum_level_change_on_adding_sheet_eV": 0.359, "rigid_work_of_separation_J_per_m2": 3.311, "spacing_between_outer_planes_A": 1.762}, "largest_force_eV_per_A": 0.03, "structure_from_learned_potential": {"cell_A": [[3.172, 0.0, 0.0], [-1.586, 2.747, 0.0], [0.0, 0.0, 29.063]], "symbols": ["Mo", "S", "S", "Hf", "Hf", "Hf", "Hf", "Hf"], "positions_A": [[1.609, 2.729, 20.529], [1.61, 4.56, 22.063], [1.609, 4.565, 18.824], [0.024, -0.011, 17.086], [0.0, 1.832, 14.553], [0.0, 0.0, 12.015], [0.0, 1.832, 9.432], [0.0, 0.0, 7.0]]}, "structure_after_dft": {"cell_A": [[3.172, 0.0, 0.0], [-1.586, 2.747, 0.0], [0.0, 0.0, 29.063]], "symbols": ["Mo", "S", "S", "Hf", "Hf", "Hf", "Hf", "Hf"], "positions_A": [[1.584, 2.748, 20.524], [1.584, 4.579, 22.053], [1.583, 4.578, 18.811], [-0.003, -0.001, 17.048], [0.0, 1.832, 14.528], [0.0, 0.0, 12.016], [0.0, 1.832, 9.437], [0.0, 0.0, 7.07]]}}], "notes_on_the_results": {"notes": ["the sheet is bound by over 2 J/m², so mixed states probably fill its gap, and the barriers only say where the free sheet's edges would lie"]}, "run_times": ["starting structure from the learned potential PET-MAD, 2 runs (7 to 8 atoms): 16 to 17 s each on 16 vCPUs (AMD EPYC).", "r²SCAN+rVV10 relaxation in our DFT code, 2 runs (7 to 8 atoms): 30 to 32 s each on 16 vCPUs (AMD EPYC).", "r²SCAN+rVV10 single point in our DFT code, 2 runs (7 to 8 atoms): 22 to 32 s each on 16 vCPUs (AMD EPYC).", "r²SCAN+rVV10 single points on the whole and its two parts in our DFT code, 2 runs (7 to 8 atoms): 26 to 33 s each on 16 vCPUs (AMD EPYC, Intel Xeon)."]}